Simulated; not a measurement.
{"formula": "TbInO3", "space_group": "P6_3cm", "property": "large polarons", "method": {"name": "r²SCAN, by Fröhlich's model and Feynman's solution of it, from the band masses, the Born charges and the vibrations at Γ", "program": "our DFT code", "known_error": "In our tests on six simple semiconductors and halides, the electrons' coupling lay within 20% of the value that follows from measurements in five (listed by Devreese, arXiv:cond-mat/0004497) and was half of it in CuCl (whose measured phonon we took from memory), and holes, edges of d or f bands and compounds of Pb, Bi or Po weren't tested; none of those tests used our PAW files with 4f in the core."}, "notes": ["Spin–orbit coupling is left out. Where an edge is made of the levels of In, other than s levels, it can change that carrier's mass severalfold, and the other values change with the mass.", "With 4f held in the core, the band edges are those of the other electrons, and the real crystal may have a 4f level between them.", "Masses are in electron masses, at the polar phonons' energy from each band edge, and α is the Fröhlich coupling. The model leaves out short-range forces, which can trap a carrier whatever its α.", "Here k is in the reciprocal vectors of the cell that is given.", "The remaining notes are on the crystal's structure and ground state.", "Tb is calculated as trivalent, with its 4f electrons held in the core, so their moment and levels are left out. Its PAW file is pslibrary's, regenerated with an added f projector that was set by agreement with VASP.", "Tb's filled 4f level can really lie above the anions' bands, and narrow the gap greatly.", "The gap in r²SCAN is usually too narrow, unless a real 4f level lies inside it."], "caution": "The crystal's structure or ground state is in some doubt; see the notes after the results.", "values": {"electron_frohlich_coupling": 1.5, "electron_polaron_binding_meV": 98, "electron_polaron_mass_m_e": 0.52, "hole_frohlich_coupling": null, "hole_polaron_binding_meV": null, "hole_polaron_mass_m_e": null, "mean_longitudinal_polar_phonon_meV": 64}, "structure": {"cell": {"a": 6.312, "c": 12.279}, "sites": [["Tb", "2a", 0, 0, 0], ["Tb", "4b", "1/3", "2/3", 0.0374], ["In", "6c", 0.3335, 0, 0.2712], ["O", "2a", 0, 0, 0.3027], ["O", "4b", "1/3", "2/3", 0.2429], ["O", "6c", 0.3053, 0, 0.1004], ["O", "6c", 0.3626, 0, 0.4402]], "relaxed_in": "r²SCAN", "starting_structure": "a measured one from the Crystallography Open Database"}, "ground_state": {"method": "r²SCAN", "program": "our DFT code", "energy_above_hull_meV_per_atom": 0, "magnetic_order_without_4f_moments": "none"}, "notes_on_the_results": {"notes": ["ε∞ is 4.10 and ε₀ is 12.6, and 1/ε∞ − 1/ε₀, as a mean over directions, is 0.164. The longitudinal polar modes that screen most lie between 46 and 78 meV.", "Electrons, at Γ: the conductivity mass is 0.39, and α uses ⟨√m⟩² = 0.38. Summed over the polar modes, α is 1.50, and with a mean phonon of 64 meV the length √(ħ/2mω) is 12.4 Å. The polaron is bound by 98.0 meV, and its mass is 0.52.", "Holes, at a point near k = (0.38, 0, 0): the conductivity mass is 2.8, and α uses ⟨√m⟩² = 2.9. Summed over the polar modes, α is 4.09, and with a mean phonon of 64 meV the length √(ħ/2mω) is 4.5 Å. The polaron is bound by 280 meV, and its mass is 9.6. With the band's anisotropy, the coupling adds to the polaron's mass, to first order, as α = 5.13 would in a round band. By direction and band, the masses run from about 1.6 to 16 or more, so one mass stands for them only roughly. So heavy a carrier, with so short a length, may really be a small polaron, which this model doesn't describe. The band is no ellipsoid, and by a rough estimate its warping could change the polaron's mass by over a fifth. None of these numbers for the holes counts as a value, since in some directions their band turns back short of the energy at which its mass is fitted, so that the fitted masses jump from one direction to the next.", "Each band within 0.12 eV of an edge is calculated out to 0.4 Å⁻¹ from it, and interpolated smoothly between the calculated directions. The conductivity mass is from the carriers' mean squared speed in those bands, by Boltzmann's weights. Their kT is set to two fifths of the phonons' energy, so that a parabolic band's current would be carried at that energy.", "For the coupling and the range of masses, a band is taken as a parabola in each direction, which understates α and the polaron's mass where it flattens further out. Where it doesn't reach the phonons' energy, the parabola is fitted where it comes nearest to that, and is rough. In the coupling, a split-off band counts by its Boltzmann factor at 300 K, or is left out if it's over 0.04 eV away and flat in some direction. A polaron's mass is the conductivity mass times the factor that Feynman's whole solution gives for the ellipsoid that best fits its band.", "The remaining notes are on the crystal's structure and ground state.", "Learned potentials relaxed some other structures of this formula and put them higher, and DFT didn't calculate them, so one may still be lower."]}, "run_times": {"this_property": ["Our DFT code, r²SCAN DFPT Γ-point phonons, permittivity and Born charges with their ground state (30 atoms, 75 k-points, 144-point k-mesh for the field's response in a reduced basis): 37 min on 16 vCPUs (AMD EPYC).", "Our DFT code, r²SCAN single point with band energies, 2 runs (30 atoms, 32 k-points): 33 s (bands at 42 k-points) and 61 s (bands at 92 k-points) on 16 vCPUs (Intel Xeon).", "Our DFT code, r²SCAN single point with band energies (30 atoms, 32 k-points, bands at 1 k-point): 11 s on 4 vCPUs (AMD EPYC).", "Together these used 10 vCPU-hours."]}}